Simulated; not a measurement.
{"material": "amorphous Ge₀.₆Mg₀.₄O₁.₆ on 4H-SiC", "family": "amorphous insulators on GaN and silicon carbide", "design": {"channel": "4H-SiC", "host": "Ge", "guest": "Mg", "share": 0.4, "nitrogen": 0}, "what": "one periodic stack of amorphous Ge₀.₆Mg₀.₄O₁.₆ and 4H-SiC(0001), with two interfaces", "formula": "Mg17C120Ge26H24O81Si120", "method": "Quenched from the melt with the learned potential PET-MAD, and partly relaxed in r²SCAN with the channel's inner planes held. The barriers use this stack's line-up, HSE06 edges for the channel, and dielectric-dependent PBE0 edges for the vibrating glass. The channel is two mirrored halves, whose backs are capped with hydrogen and face each other across a gap.", "check_against_measurements": {"summary": "Barriers for holes were compared with 18 photoemission values from three groups, mostly of simple oxides on GaN. A change of insulator within one group's values was 0.63 eV off, against 1.03 eV for predicting no change, but among the metal oxides alone it was hardly better than predicting no change. Barriers for electrons failed the same check (1.6 eV off, no better than no change), and oxynitrides, the interface's own dipole and the other properties are unchecked.", "properties": {"barrier for holes": {"bar": "missed, with an error in a change of 0.63 eV, where 0.5 was allowed and predicting no change gives 1.03", "least_change_taken_as_resolved": "0.65 eV"}}, "failed": {"barrier for electrons": "an error in a change of 1.63 eV, against a bar of 0.50 and 1.60 for predicting no change"}}, "known_limit": "Against 12 measured cases on GaN and SiC, ten of this method's conduction edges were within about 0.8 eV, as often high as low. MgO's was about 3 eV too low, and that of an oxide of Al and Ti 1.5 eV too high. So a change in the barrier for electrons between insulators was no better than predicting none.", "caveats": ["By our own rule, a cell is partly crystallised if its cations' strongest Bragg peak is over half a perfect crystal's. Glassy ones have 0.15 to 0.4 of it, and some lie between.", "The hybrid's gaps of these glasses can miss those of real films by about 2 eV either way. Silica's is 9.9 eV against a measured 8.9 (Afanas'ev and Stesmans, 2000), and MgO's barriers on GaN are 2.3 eV for holes and 0.1 for electrons, against a measured 1.2 and 2.8 (Supardan and colleagues, 2019)."], "quench_ps": 13.8, "partly_crystallised": false, "strongest_bragg_peak_of_the_cations": 0.222, "barriers_ev": {"electrons": 0.222, "holes": 2.743}, "r2scan_gap_at_one_k_point_ev": 2.617, "largest_force_left_ev_angstrom": 0.083, "structure_from_learned_potential": {"lattice_angstrom": [[9.228, 5.328, 0.0], [-9.228, 5.328, 0.0], [0.0, 0.0, 45.509]], "sites_fractional": [["Si", 0.9888, 0.5008, 0.6035], ["Si", 0.1609, 0.8346, 0.6026], ["Si", 0.9994, 0.9999, 0.6026], ["Si", 0.1652, 0.337, 0.6039], ["Si", 0.3274, 0.6677, 0.6032], ["Si", 0.3381, 0.1707, 0.6007], ["Si", 0.4953, 0.5011, 0.5998], ["Si", 0.6666, 0.8397, 0.6014], ["Si", 0.5036, 0.0034, 0.6035], ["Si", 0.6644, 0.3371, 0.6001], ["Si", 0.8321, 0.6718, 0.6007], ["Si", 0.8298, 0.1671, 0.6005], ["C", 0.1602, 0.6666, 0.5896], ["C", 0.3329, 0.9991, 0.5894], ["C", 0.1665, 0.1695, 0.5898], ["C", 0.3287, 0.5019, 0.5883], ["C", 0.4969, 0.8347, 0.5887], ["C", 0.4993, 0.3372, 0.5864], ["C", 0.6638, 0.6701, 0.5883], ["C", 0.8348, 0.002, 0.5877], ["C", 0.6641, 0.1695, 0.5876], ["C", 0.8294, 0.5032, 0.5874], ["C", 0.9989, 0.8364, 0.5874], ["C", 0.9985, 0.3371, 0.5896], ["Si", 0.1654, 0.6665, 0.5475], ["Si", 0.3334, 0.9992, 0.5473], ["Si", 0.1663, 0.1673, 0.5474], ["Si", 0.3319, 0.5001, 0.5469], ["Si", 0.4991, 0.8336, 0.5472], ["Si", 0.4999, 0.3339, 0.5458], ["Si", 0.6662, 0.6675, 0.5466], ["Si", 0.8338, 0.0001, 0.5466], ["Si", 0.6658, 0.1667, 0.5465], ["Si", 0.8331, 0.5005, 0.5464], ["Si", 0.0001, 0.834, 0.5465], ["Si", 0.0003, 0.3346, 0.5474], ["C", 0.1667, 0.5, 0.5331], ["C", 0.3333, 0.8333, 0.5331], ["C", 0.1667, 1.0, 0.5331], ["C", 0.3333, 0.3333, 0.5331], ["C", 0.5, 0.6667, 0.5331], ["C", 0.5, 0.1667, 0.5331], ["C", 0.6667, 0.5, 0.5331], ["C", 0.8333, 0.8333, 0.5331], ["C", 0.6667, 1.0, 0.5331], ["C", 0.8333, 0.3333, 0.5331], ["C", 0.0, 0.6667, 0.5331], ["C", 0.0, 0.1667, 0.5331], ["Si", 0.1667, 0.5, 0.4915], ["Si", 0.3333, 0.8333, 0.4915], ["Si", 0.1667, 1.0, 0.4915], ["Si", 0.3333, 0.3333, 0.4915], ["Si", 0.5, 0.6667, 0.4915], ["Si", 0.5, 0.1667, 0.4915], ["Si", 0.6667, 0.5, 0.4915], ["Si", 0.8333, 0.8333, 0.4915], ["Si", 0.6667, 1.0, 0.4915], ["Si", 0.8333, 0.3333, 0.4915], ["Si", 0.0, 0.6667, 0.4915], ["Si", 0.0, 0.1667, 0.4915], ["C", 0.1667, 0.6667, 0.4777], ["C", 0.3333, 0.0, 0.4777], ["C", 0.1667, 0.1667, 0.4777], ["C", 0.3333, 0.5, 0.4777], ["C", 0.5, 0.8333, 0.4777], ["C", 0.5, 0.3333, 0.4777], ["C", 0.6667, 0.6667, 0.4777], ["C", 0.8333, 0.0, 0.4777], ["C", 0.6667, 0.1667, 0.4777], ["C", 0.8333, 0.5, 0.4777], ["C", 0.0, 0.8333, 0.4777], ["C", 0.0, 0.3333, 0.4777], ["Si", 0.1667, 0.6667, 0.4362], ["Si", 0.3333, 0.0, 0.4362], ["Si", 0.1667, 0.1667, 0.4362], ["Si", 0.3333, 0.5, 0.4362], ["Si", 0.5, 0.8333, 0.4362], ["Si", 0.5, 0.3333, 0.4362], ["Si", 0.6667, 0.6667, 0.4362], ["Si", 0.8333, 0.0, 0.4362], ["Si", 0.6667, 0.1667, 0.4362], ["Si", 0.8333, 0.5, 0.4362], ["Si", 0.0, 0.8333, 0.4362], ["Si", 0.0, 0.3333, 0.4362], ["C", 1.0, 0.5, 0.4225], ["C", 0.1667, 0.8333, 0.4225], ["C", 0.0, 0.0, 0.4225], ["C", 0.1667, 0.3333, 0.4225], ["C", 0.3333, 0.6667, 0.4225], ["C", 0.3333, 0.1667, 0.4225], ["C", 0.5, 0.5, 0.4225], ["C", 0.6667, 0.8333, 0.4225], ["C", 0.5, 1.0, 0.4225], ["C", 0.6667, 0.3333, 0.4225], ["C", 0.8333, 0.6667, 0.4225], ["C", 0.8333, 0.1667, 0.4225], ["Si", 1.0, 0.5, 0.3809], ["Si", 0.1667, 0.8333, 0.3809], ["Si", 0.0, 0.0, 0.3809], ["Si", 0.1667, 0.3333, 0.3809], ["Si", 0.3333, 0.6667, 0.3809], ["Si", 0.3333, 0.1667, 0.3809], ["Si", 0.5, 0.5, 0.3809], ["Si", 0.6667, 0.8333, 0.3809], ["Si", 0.5, 1.0, 0.3809], ["Si", 0.6667, 0.3333, 0.3809], ["Si", 0.8333, 0.6667, 0.3809], ["Si", 0.8333, 0.1667, 0.3809], ["C", 0.1667, 0.6667, 0.367], ["C", 0.3333, 0.0, 0.367], ["C", 0.1667, 0.1667, 0.367], ["C", 0.3333, 0.5, 0.367], ["C", 0.5, 0.8333, 0.367], ["C", 0.5, 0.3333, 0.367], ["C", 0.6667, 0.6667, 0.367], ["C", 0.8333, 0.0, 0.367], ["C", 0.6667, 0.1667, 0.367], ["C", 0.8333, 0.5, 0.367], ["C", 0.0, 0.8333, 0.367], ["C", 0.0, 0.3333, 0.367], ["H", 0.1667, 0.6667, 0.3435], ["H", 0.3333, 0.0, 0.3435], ["H", 0.1667, 0.1667, 0.3435], ["H", 0.3333, 0.5, 0.3435], ["H", 0.5, 0.8333, 0.3435], ["H", 0.5, 0.3333, 0.3435], ["H", 0.6667, 0.6667, 0.3435], ["H", 0.8333, 0.0, 0.3435], ["H", 0.6667, 0.1667, 0.3435], ["H", 0.8333, 0.5, 0.3435], ["H", 0.0, 0.8333, 0.3435], ["H", 0.0, 0.3333, 0.3435], ["Si", 0.0027, 0.4991, 0.9999], ["Si", 0.169, 0.8372, 0.9985], ["Si", 0.9999, 0.0007, 0.9987], ["Si", 0.1688, 0.3351, 0.0025], ["Si", 0.3386, 0.6686, 0.0002], ["Si", 0.3323, 0.1755, 0.9977], ["Si", 0.5046, 0.5051, 0.0026], ["Si", 0.6656, 0.8346, 0.0009], ["Si", 0.5023, 0.0061, 0.9999], ["Si", 0.6668, 0.3337, 0.0003], ["Si", 0.8339, 0.6678, 0.9982], ["Si", 0.8316, 0.1651, 0.001], ["C", 0.17, 0.6689, 0.0126], ["C", 0.3344, 0.0068, 0.0122], ["C", 0.1658, 0.1664, 0.014], ["C", 0.3359, 0.5032, 0.0151], ["C", 0.5005, 0.837, 0.0139], ["C", 0.5005, 0.3351, 0.0135], ["C", 0.6713, 0.6713, 0.0145], ["C", 0.8337, 0.0, 0.0135], ["C", 0.6684, 0.1691, 0.0147], ["C", 0.8351, 0.5019, 0.0127], ["C", 0.0004, 0.8338, 0.0126], ["C", 0.9991, 0.3321, 0.0142], ["Si", 0.1674, 0.6674, 0.0548], ["Si", 0.3333, 0.0017, 0.0545], ["Si", 0.1666, 0.1658, 0.0553], ["Si", 0.3338, 0.5009, 0.056], ["Si", 0.4999, 0.834, 0.0554], ["Si", 0.4996, 0.3327, 0.0552], ["Si", 0.6682, 0.6678, 0.0556], ["Si", 0.8336, 0.9999, 0.0553], ["Si", 0.6669, 0.167, 0.0557], ["Si", 0.8337, 0.5007, 0.0548], ["Si", 0.9999, 0.8333, 0.0545], ["Si", 0.9993, 0.333, 0.0556], ["C", 0.1667, 0.5, 0.069], ["C", 0.3333, 0.8333, 0.069], ["C", 0.1667, 1.0, 0.069], ["C", 0.3333, 0.3333, 0.069], ["C", 0.5, 0.6667, 0.069], ["C", 0.5, 0.1667, 0.069], ["C", 0.6667, 0.5, 0.069], ["C", 0.8333, 0.8333, 0.069], ["C", 0.6667, 1.0, 0.069], ["C", 0.8333, 0.3333, 0.069], ["C", 0.0, 0.6667, 0.069], ["C", 0.0, 0.1667, 0.069], ["Si", 0.1667, 0.5, 0.1107], ["Si", 0.3333, 0.8333, 0.1107], ["Si", 0.1667, 1.0, 0.1107], ["Si", 0.3333, 0.3333, 0.1107], ["Si", 0.5, 0.6667, 0.1107], ["Si", 0.5, 0.1667, 0.1107], ["Si", 0.6667, 0.5, 0.1107], ["Si", 0.8333, 0.8333, 0.1107], ["Si", 0.6667, 1.0, 0.1107], ["Si", 0.8333, 0.3333, 0.1107], ["Si", 0.0, 0.6667, 0.1107], ["Si", 0.0, 0.1667, 0.1107], ["C", 0.1667, 0.6667, 0.1245], ["C", 0.3333, 0.0, 0.1245], ["C", 0.1667, 0.1667, 0.1245], ["C", 0.3333, 0.5, 0.1245], ["C", 0.5, 0.8333, 0.1245], ["C", 0.5, 0.3333, 0.1245], ["C", 0.6667, 0.6667, 0.1245], ["C", 0.8333, 0.0, 0.1245], ["C", 0.6667, 0.1667, 0.1245], ["C", 0.8333, 0.5, 0.1245], ["C", 0.0, 0.8333, 0.1245], ["C", 0.0, 0.3333, 0.1245], ["Si", 0.1667, 0.6667, 0.166], ["Si", 0.3333, 0.0, 0.166], ["Si", 0.1667, 0.1667, 0.166], ["Si", 0.3333, 0.5, 0.166], ["Si", 0.5, 0.8333, 0.166], ["Si", 0.5, 0.3333, 0.166], ["Si", 0.6667, 0.6667, 0.166], ["Si", 0.8333, 0.0, 0.166], ["Si", 0.6667, 0.1667, 0.166], ["Si", 0.8333, 0.5, 0.166], ["Si", 0.0, 0.8333, 0.166], ["Si", 0.0, 0.3333, 0.166], ["C", 1.0, 0.5, 0.1797], ["C", 0.1667, 0.8333, 0.1797], ["C", 0.0, 0.0, 0.1797], ["C", 0.1667, 0.3333, 0.1797], ["C", 0.3333, 0.6667, 0.1797], ["C", 0.3333, 0.1667, 0.1797], ["C", 0.5, 0.5, 0.1797], ["C", 0.6667, 0.8333, 0.1797], ["C", 0.5, 1.0, 0.1797], ["C", 0.6667, 0.3333, 0.1797], ["C", 0.8333, 0.6667, 0.1797], ["C", 0.8333, 0.1667, 0.1797], ["Si", 1.0, 0.5, 0.2213], ["Si", 0.1667, 0.8333, 0.2213], ["Si", 0.0, 0.0, 0.2213], ["Si", 0.1667, 0.3333, 0.2213], ["Si", 0.3333, 0.6667, 0.2213], ["Si", 0.3333, 0.1667, 0.2213], ["Si", 0.5, 0.5, 0.2213], ["Si", 0.6667, 0.8333, 0.2213], ["Si", 0.5, 1.0, 0.2213], ["Si", 0.6667, 0.3333, 0.2213], ["Si", 0.8333, 0.6667, 0.2213], ["Si", 0.8333, 0.1667, 0.2213], ["C", 0.1667, 0.6667, 0.2352], ["C", 0.3333, 0.0, 0.2352], ["C", 0.1667, 0.1667, 0.2352], ["C", 0.3333, 0.5, 0.2352], ["C", 0.5, 0.8333, 0.2352], ["C", 0.5, 0.3333, 0.2352], ["C", 0.6667, 0.6667, 0.2352], ["C", 0.8333, 0.0, 0.2352], ["C", 0.6667, 0.1667, 0.2352], ["C", 0.8333, 0.5, 0.2352], ["C", 0.0, 0.8333, 0.2352], ["C", 0.0, 0.3333, 0.2352], ["H", 0.1667, 0.6667, 0.2587], ["H", 0.3333, 0.0, 0.2587], ["H", 0.1667, 0.1667, 0.2587], ["H", 0.3333, 0.5, 0.2587], ["H", 0.5, 0.8333, 0.2587], ["H", 0.5, 0.3333, 0.2587], ["H", 0.6667, 0.6667, 0.2587], ["H", 0.8333, 0.0, 0.2587], ["H", 0.6667, 0.1667, 0.2587], ["H", 0.8333, 0.5, 0.2587], ["H", 0.0, 0.8333, 0.2587], ["H", 0.0, 0.3333, 0.2587], ["O", 0.6061, 0.0917, 0.9118], ["O", 0.6567, 0.8277, 0.9642], ["O", 0.0114, 0.2539, 0.7534], ["O", 0.9645, 0.5064, 0.6393], ["Mg", 0.2519, 0.7466, 0.9375], ["O", 0.7819, 0.9688, 0.7386], ["Mg", 0.9203, 0.3024, 0.71], ["Ge", 0.9731, 0.8182, 0.662], ["O", 0.7851, 0.3734, 0.8007], ["O", 0.1289, 0.1909, 0.8567], ["O", 0.0007, 0.6674, 0.7937], ["O", 0.6666, 0.852, 0.6374], ["O", 0.6692, 0.3036, 0.8636], ["O", 0.6227, 0.674, 0.7263], ["Mg", 0.4476, 0.6058, 0.8838], ["O", 0.0149, 0.4946, 0.9645], ["Ge", 0.5104, 0.3616, 0.6568], ["Mg", 0.1481, 0.6594, 0.6657], ["O", 0.5228, 0.0128, 0.6399], ["O", 0.829, 0.1102, 0.6872], ["O", 0.5049, 0.9971, 0.8606], ["O", 0.8177, 0.1546, 0.6355], ["O", 0.2157, 0.5411, 0.7546], ["Ge", 0.8735, 0.0815, 0.7676], ["Mg", 0.5019, 0.685, 0.6601], ["O", 0.286, 0.8088, 0.8015], ["O", 0.106, 0.6195, 0.851], ["Mg", 0.3377, 0.347, 0.8485], ["Ge", 0.1419, 0.3943, 0.7771], ["Mg", 0.7782, 0.2061, 0.884], ["O", 0.9416, 0.8259, 0.7382], ["O", 0.3818, 0.2443, 0.6836], ["O", 0.762, 0.1012, 0.7922], ["Ge", 0.815, 0.4908, 0.6675], ["O", 0.3763, 0.1849, 0.6356], ["O", 0.8243, 0.6573, 0.962], ["Ge", 0.6883, 0.2108, 0.7814], ["O", 0.8707, 0.0816, 0.8998], ["O", 0.3193, 0.6602, 0.6389], ["Ge", 0.3333, 0.2852, 0.7179], ["Mg", 0.4039, 0.61, 0.7294], ["O", 0.8129, 0.1482, 0.964], ["O", 0.5121, 0.5168, 0.967], ["O", 0.5288, 0.3228, 0.7301], ["O", 0.9752, 0.3175, 0.8663], ["O", 0.3758, 0.5368, 0.6875], ["O", 0.1059, 0.8509, 0.8483], ["O", 0.1732, 0.3457, 0.9671], ["Ge", 0.0483, 0.207, 0.8891], ["O", 0.4209, 0.7977, 0.7387], ["O", 0.1049, 0.3543, 0.9161], ["O", 0.9818, 0.0268, 0.7863], ["O", 0.1473, 0.8381, 0.6391], ["Mg", 0.3306, 0.019, 0.6657], ["O", 0.7857, 0.5461, 0.9004], ["Ge", 0.4507, 0.9361, 0.8972], ["O", 0.0939, 0.6079, 0.9121], ["Mg", 0.2314, 0.7227, 0.7619], ["Mg", 0.1746, 0.0474, 0.843], ["O", 0.6581, 0.709, 0.9173], ["O", 0.4846, 0.4924, 0.6361], ["O", 0.2394, 0.0543, 0.801], ["Mg", 0.3725, 0.0026, 0.7823], ["O", 0.3182, 0.1939, 0.9612], ["O", 0.372, 0.4219, 0.7424], ["O", 0.4423, 0.7713, 0.9061], ["Ge", 0.789, 0.8235, 0.7215], ["O", 0.2053, 0.1209, 0.7406], ["Mg", 0.9938, 0.0842, 0.6764], ["O", 0.2872, 0.4988, 0.8552], ["O", 0.6616, 0.3527, 0.6366], ["O", 0.1636, 0.3313, 0.6403], ["O", 0.3747, 0.1844, 0.8531], ["O", 0.2799, 0.906, 0.9072], ["O", 0.7852, 0.2876, 0.744], ["O", 0.3857, 0.4923, 0.9213], ["O", 0.5669, 0.8662, 0.6849], ["O", 0.5365, 0.1359, 0.8091], ["O", 0.5193, 0.0836, 0.6985], ["Ge", 0.5158, 0.1565, 0.846], ["O", 0.1762, 0.8438, 0.963], ["Ge", 0.1129, 0.4593, 0.8461], ["Mg", 0.8329, 0.9919, 0.9395], ["O", 0.6551, 0.4989, 0.6778], ["Ge", 0.1296, 0.7451, 0.8224], ["Ge", 0.1189, 0.9257, 0.7258], ["O", 0.2363, 0.3107, 0.7931], ["Ge", 0.2017, 0.4131, 0.6761], ["O", 0.2318, 0.8902, 0.7457], ["Ge", 0.5118, 0.6552, 0.945], ["Ge", 0.6882, 0.0172, 0.6603], ["Ge", 0.6891, 0.4835, 0.8673], ["Ge", 0.4442, 0.8941, 0.7071], ["O", 0.1784, 0.1714, 0.9134], ["O", 0.7722, 0.3431, 0.6916], ["O", 0.8234, 0.3177, 0.9208], ["Mg", 0.0778, 0.7458, 0.8861], ["O", 0.8392, 0.683, 0.6364], ["O", 0.1265, 0.9668, 0.6877], ["O", 0.1565, 0.2564, 0.698], ["O", 0.0012, 0.9854, 0.6389], ["O", 0.0724, 0.4301, 0.8083], ["O", 0.9778, 0.8286, 0.9121], ["Mg", 0.1484, 0.9841, 0.9363], ["Ge", 0.2651, 0.318, 0.9386], ["Ge", 0.813, 0.6878, 0.9244], ["O", 0.5316, 0.4915, 0.8644], ["O", 0.3593, 0.6727, 0.9632], ["Ge", 0.1677, 0.1331, 0.7799], ["O", 0.8505, 0.8609, 0.6843], ["O", 0.2889, 0.8354, 0.6865], ["Ge", 0.6254, 0.234, 0.7223], ["O", 0.6618, 0.3197, 0.9643], ["O", 0.6944, 0.5735, 0.7829], ["O", 0.5399, 0.1127, 0.7562], ["O", 0.8139, 0.5887, 0.8404], ["O", 0.0849, 0.4698, 0.6881], ["Ge", 0.8147, 0.5497, 0.8025], ["Mg", 0.5875, 0.5058, 0.7488], ["Ge", 0.0056, 0.4392, 0.9279], ["O", 0.9936, 0.9994, 0.9628], ["O", 0.5193, 0.0229, 0.9641], ["O", 0.962, 0.6631, 0.6823], ["Ge", 0.6757, 0.1808, 0.9464]]}, "structure_after_r2scan": {"lattice_angstrom": [[9.228, 5.328, 0.0], [-9.228, 5.328, 0.0], [0.0, 0.0, 45.509]], "sites_fractional": [["Si", 0.99, 0.4974, 0.6036], ["Si", 0.162, 0.8319, 0.6024], ["Si", 0.0003, 0.9972, 0.6028], ["Si", 0.1664, 0.3341, 0.604], ["Si", 0.3291, 0.665, 0.6034], ["Si", 0.3385, 0.1686, 0.6009], ["Si", 0.4967, 0.4982, 0.6001], ["Si", 0.668, 0.8372, 0.6012], ["Si", 0.504, 0.0007, 0.6036], ["Si", 0.6658, 0.334, 0.6002], ["Si", 0.8329, 0.6687, 0.6007], ["Si", 0.8303, 0.1648, 0.6008], ["C", 0.1616, 0.6643, 0.5897], ["C", 0.3332, 0.9973, 0.5895], ["C", 0.1672, 0.1671, 0.5898], ["C", 0.3303, 0.4995, 0.5885], ["C", 0.498, 0.8326, 0.5888], ["C", 0.5005, 0.3348, 0.5866], ["C", 0.6648, 0.6675, 0.5884], ["C", 0.836, 0.0005, 0.5879], ["C", 0.6648, 0.167, 0.5877], ["C", 0.8305, 0.5006, 0.5875], ["C", 0.9996, 0.8338, 0.5875], ["C", 0.9993, 0.3344, 0.5898], ["Si", 0.1655, 0.6659, 0.5476], ["Si", 0.3335, 0.9989, 0.5473], ["Si", 0.1664, 0.1667, 0.5475], ["Si", 0.3322, 0.4998, 0.547], ["Si", 0.4992, 0.8332, 0.5472], ["Si", 0.5002, 0.3336, 0.546], ["Si", 0.6662, 0.667, 0.5467], ["Si", 0.8342, 0.9999, 0.5467], ["Si", 0.6658, 0.1663, 0.5466], ["Si", 0.8332, 0.5001, 0.5465], ["Si", 0.0001, 0.8336, 0.5465], ["Si", 0.0004, 0.334, 0.5475], ["C", 0.1667, 0.5, 0.5331], ["C", 0.3333, 0.8333, 0.5331], ["C", 0.1667, 1.0, 0.5331], ["C", 0.3333, 0.3333, 0.5331], ["C", 0.5, 0.6667, 0.5331], ["C", 0.5, 0.1667, 0.5331], ["C", 0.6667, 0.5, 0.5331], ["C", 0.8333, 0.8333, 0.5331], ["C", 0.6667, 1.0, 0.5331], ["C", 0.8333, 0.3333, 0.5331], ["C", 0.0, 0.6667, 0.5331], ["C", 0.0, 0.1667, 0.5331], ["Si", 0.1667, 0.5, 0.4915], ["Si", 0.3333, 0.8333, 0.4915], ["Si", 0.1667, 1.0, 0.4915], ["Si", 0.3333, 0.3333, 0.4915], ["Si", 0.5, 0.6667, 0.4915], ["Si", 0.5, 0.1667, 0.4915], ["Si", 0.6667, 0.5, 0.4915], ["Si", 0.8333, 0.8333, 0.4915], ["Si", 0.6667, 1.0, 0.4915], ["Si", 0.8333, 0.3333, 0.4915], ["Si", 0.0, 0.6667, 0.4915], ["Si", 0.0, 0.1667, 0.4915], ["C", 0.1667, 0.6667, 0.4777], ["C", 0.3333, 0.0, 0.4777], ["C", 0.1667, 0.1667, 0.4777], ["C", 0.3333, 0.5, 0.4777], ["C", 0.5, 0.8333, 0.4777], ["C", 0.5, 0.3333, 0.4777], ["C", 0.6667, 0.6667, 0.4777], ["C", 0.8333, 0.0, 0.4777], ["C", 0.6667, 0.1667, 0.4777], ["C", 0.8333, 0.5, 0.4777], ["C", 0.0, 0.8333, 0.4777], ["C", 0.0, 0.3333, 0.4777], ["Si", 0.1667, 0.6667, 0.4362], ["Si", 0.3333, 0.0, 0.4362], ["Si", 0.1667, 0.1667, 0.4362], ["Si", 0.3333, 0.5, 0.4362], ["Si", 0.5, 0.8333, 0.4362], ["Si", 0.5, 0.3333, 0.4362], ["Si", 0.6667, 0.6667, 0.4362], ["Si", 0.8333, 0.0, 0.4362], ["Si", 0.6667, 0.1667, 0.4362], ["Si", 0.8333, 0.5, 0.4362], ["Si", 0.0, 0.8333, 0.4362], ["Si", 0.0, 0.3333, 0.4362], ["C", 1.0, 0.5, 0.4225], ["C", 0.1667, 0.8333, 0.4225], ["C", 0.0, 0.0, 0.4225], ["C", 0.1667, 0.3333, 0.4225], ["C", 0.3333, 0.6667, 0.4225], ["C", 0.3333, 0.1667, 0.4225], ["C", 0.5, 0.5, 0.4225], ["C", 0.6667, 0.8333, 0.4225], ["C", 0.5, 1.0, 0.4225], ["C", 0.6667, 0.3333, 0.4225], ["C", 0.8333, 0.6667, 0.4225], ["C", 0.8333, 0.1667, 0.4225], ["Si", 1.0, 0.5, 0.3809], ["Si", 0.1667, 0.8333, 0.3809], ["Si", 0.0, 0.0, 0.3809], ["Si", 0.1667, 0.3333, 0.3809], ["Si", 0.3333, 0.6667, 0.3809], ["Si", 0.3333, 0.1667, 0.3809], ["Si", 0.5, 0.5, 0.3809], ["Si", 0.6667, 0.8333, 0.3809], ["Si", 0.5, 1.0, 0.3809], ["Si", 0.6667, 0.3333, 0.3809], ["Si", 0.8333, 0.6667, 0.3809], ["Si", 0.8333, 0.1667, 0.3809], ["C", 0.1667, 0.6667, 0.367], ["C", 0.3333, 0.0, 0.367], ["C", 0.1667, 0.1667, 0.367], ["C", 0.3333, 0.5, 0.367], ["C", 0.5, 0.8333, 0.367], ["C", 0.5, 0.3333, 0.367], ["C", 0.6667, 0.6667, 0.367], ["C", 0.8333, 0.0, 0.367], ["C", 0.6667, 0.1667, 0.367], ["C", 0.8333, 0.5, 0.367], ["C", 0.0, 0.8333, 0.367], ["C", 0.0, 0.3333, 0.367], ["H", 0.1667, 0.6667, 0.3435], ["H", 0.3333, 0.0, 0.3435], ["H", 0.1667, 0.1667, 0.3435], ["H", 0.3333, 0.5, 0.3435], ["H", 0.5, 0.8333, 0.3435], ["H", 0.5, 0.3333, 0.3435], ["H", 0.6667, 0.6667, 0.3435], ["H", 0.8333, 0.0, 0.3435], ["H", 0.6667, 0.1667, 0.3435], ["H", 0.8333, 0.5, 0.3435], ["H", 0.0, 0.8333, 0.3435], ["H", 0.0, 0.3333, 0.3435], ["Si", 0.0024, 0.4965, 0.9997], ["Si", 0.1671, 0.8352, 0.9995], ["Si", 0.9987, 0.9976, 0.9991], ["Si", 0.1686, 0.3326, 0.0024], ["Si", 0.3377, 0.6656, 0.0001], ["Si", 0.3318, 0.1728, 0.9982], ["Si", 0.504, 0.5042, 0.0019], ["Si", 0.664, 0.831, 0.0002], ["Si", 0.5006, 0.0029, 0.0004], ["Si", 0.6667, 0.3307, 1.0], ["Si", 0.8334, 0.6647, 0.9987], ["Si", 0.831, 0.1617, 0.0016], ["C", 0.1688, 0.6664, 0.0127], ["C", 0.3334, 0.0042, 0.0127], ["C", 0.165, 0.1641, 0.0142], ["C", 0.3351, 0.5006, 0.0151], ["C", 0.4998, 0.8344, 0.0138], ["C", 0.5012, 0.3342, 0.0131], ["C", 0.6707, 0.6692, 0.0144], ["C", 0.8324, 0.9967, 0.0137], ["C", 0.6676, 0.1667, 0.0149], ["C", 0.8349, 0.4988, 0.0126], ["C", 0.9992, 0.8316, 0.0132], ["C", 0.9988, 0.3302, 0.014], ["Si", 0.1672, 0.6667, 0.0548], ["Si", 0.3332, 0.0013, 0.0547], ["Si", 0.1664, 0.1654, 0.0553], ["Si", 0.3337, 0.5005, 0.0559], ["Si", 0.4999, 0.8334, 0.0553], ["Si", 0.4998, 0.3329, 0.055], ["Si", 0.6681, 0.6677, 0.0554], ["Si", 0.8331, 0.9988, 0.0553], ["Si", 0.6667, 0.1667, 0.0557], ["Si", 0.8337, 0.4999, 0.0548], ["Si", 0.9995, 0.8329, 0.0548], ["Si", 0.9993, 0.3327, 0.0555], ["C", 0.1667, 0.5, 0.069], ["C", 0.3333, 0.8333, 0.069], ["C", 0.1667, 1.0, 0.069], ["C", 0.3333, 0.3333, 0.069], ["C", 0.5, 0.6667, 0.069], ["C", 0.5, 0.1667, 0.069], ["C", 0.6667, 0.5, 0.069], ["C", 0.8333, 0.8333, 0.069], ["C", 0.6667, 1.0, 0.069], ["C", 0.8333, 0.3333, 0.069], ["C", 0.0, 0.6667, 0.069], ["C", 0.0, 0.1667, 0.069], ["Si", 0.1667, 0.5, 0.1107], ["Si", 0.3333, 0.8333, 0.1107], ["Si", 0.1667, 1.0, 0.1107], ["Si", 0.3333, 0.3333, 0.1107], ["Si", 0.5, 0.6667, 0.1107], ["Si", 0.5, 0.1667, 0.1107], ["Si", 0.6667, 0.5, 0.1107], ["Si", 0.8333, 0.8333, 0.1107], ["Si", 0.6667, 1.0, 0.1107], ["Si", 0.8333, 0.3333, 0.1107], ["Si", 0.0, 0.6667, 0.1107], ["Si", 0.0, 0.1667, 0.1107], ["C", 0.1667, 0.6667, 0.1245], ["C", 0.3333, 0.0, 0.1245], ["C", 0.1667, 0.1667, 0.1245], ["C", 0.3333, 0.5, 0.1245], ["C", 0.5, 0.8333, 0.1245], ["C", 0.5, 0.3333, 0.1245], ["C", 0.6667, 0.6667, 0.1245], ["C", 0.8333, 0.0, 0.1245], ["C", 0.6667, 0.1667, 0.1245], ["C", 0.8333, 0.5, 0.1245], ["C", 0.0, 0.8333, 0.1245], ["C", 0.0, 0.3333, 0.1245], ["Si", 0.1667, 0.6667, 0.166], ["Si", 0.3333, 0.0, 0.166], ["Si", 0.1667, 0.1667, 0.166], ["Si", 0.3333, 0.5, 0.166], ["Si", 0.5, 0.8333, 0.166], ["Si", 0.5, 0.3333, 0.166], ["Si", 0.6667, 0.6667, 0.166], ["Si", 0.8333, 0.0, 0.166], ["Si", 0.6667, 0.1667, 0.166], ["Si", 0.8333, 0.5, 0.166], ["Si", 0.0, 0.8333, 0.166], ["Si", 0.0, 0.3333, 0.166], ["C", 1.0, 0.5, 0.1797], ["C", 0.1667, 0.8333, 0.1797], ["C", 0.0, 0.0, 0.1797], ["C", 0.1667, 0.3333, 0.1797], ["C", 0.3333, 0.6667, 0.1797], ["C", 0.3333, 0.1667, 0.1797], ["C", 0.5, 0.5, 0.1797], ["C", 0.6667, 0.8333, 0.1797], ["C", 0.5, 1.0, 0.1797], ["C", 0.6667, 0.3333, 0.1797], ["C", 0.8333, 0.6667, 0.1797], ["C", 0.8333, 0.1667, 0.1797], ["Si", 1.0, 0.5, 0.2213], ["Si", 0.1667, 0.8333, 0.2213], ["Si", 0.0, 0.0, 0.2213], ["Si", 0.1667, 0.3333, 0.2213], ["Si", 0.3333, 0.6667, 0.2213], ["Si", 0.3333, 0.1667, 0.2213], ["Si", 0.5, 0.5, 0.2213], ["Si", 0.6667, 0.8333, 0.2213], ["Si", 0.5, 1.0, 0.2213], ["Si", 0.6667, 0.3333, 0.2213], ["Si", 0.8333, 0.6667, 0.2213], ["Si", 0.8333, 0.1667, 0.2213], ["C", 0.1667, 0.6667, 0.2352], ["C", 0.3333, 0.0, 0.2352], ["C", 0.1667, 0.1667, 0.2352], ["C", 0.3333, 0.5, 0.2352], ["C", 0.5, 0.8333, 0.2352], ["C", 0.5, 0.3333, 0.2352], ["C", 0.6667, 0.6667, 0.2352], ["C", 0.8333, 0.0, 0.2352], ["C", 0.6667, 0.1667, 0.2352], ["C", 0.8333, 0.5, 0.2352], ["C", 0.0, 0.8333, 0.2352], ["C", 0.0, 0.3333, 0.2352], ["H", 0.1667, 0.6667, 0.2587], ["H", 0.3333, 0.0, 0.2587], ["H", 0.1667, 0.1667, 0.2587], ["H", 0.3333, 0.5, 0.2587], ["H", 0.5, 0.8333, 0.2587], ["H", 0.5, 0.3333, 0.2587], ["H", 0.6667, 0.6667, 0.2587], ["H", 0.8333, 0.0, 0.2587], ["H", 0.6667, 0.1667, 0.2587], ["H", 0.8333, 0.5, 0.2587], ["H", 0.0, 0.8333, 0.2587], ["H", 0.0, 0.3333, 0.2587], ["O", 0.6159, 0.0569, 0.9141], ["O", 0.6534, 0.8237, 0.9633], ["O", 0.0232, 0.2385, 0.7534], ["O", 0.9667, 0.4989, 0.6396], ["Mg", 0.2169, 0.7149, 0.9415], ["O", 0.7993, 0.9588, 0.7373], ["Mg", 0.9258, 0.2919, 0.7099], ["Ge", 0.9787, 0.8107, 0.6612], ["O", 0.7845, 0.3415, 0.8032], ["O", 0.1322, 0.161, 0.8569], ["O", 0.9957, 0.6356, 0.7952], ["O", 0.6705, 0.848, 0.6373], ["O", 0.6669, 0.2644, 0.8662], ["O", 0.6339, 0.6604, 0.7294], ["Mg", 0.4591, 0.5732, 0.8838], ["O", 0.0221, 0.4957, 0.9638], ["Ge", 0.5153, 0.3556, 0.6568], ["Mg", 0.1525, 0.6513, 0.6656], ["O", 0.52, 0.0058, 0.6402], ["O", 0.8356, 0.1011, 0.6868], ["O", 0.5065, 0.9589, 0.8636], ["O", 0.8145, 0.1517, 0.6359], ["O", 0.2272, 0.5258, 0.7552], ["Ge", 0.8869, 0.066, 0.7672], ["Mg", 0.506, 0.6769, 0.6594], ["O", 0.2859, 0.7813, 0.8006], ["O", 0.122, 0.5961, 0.8511], ["Mg", 0.3427, 0.3126, 0.8494], ["Ge", 0.1555, 0.3766, 0.777], ["Mg", 0.7826, 0.1744, 0.8847], ["O", 0.9507, 0.808, 0.7378], ["O", 0.3975, 0.2336, 0.6847], ["O", 0.7704, 0.0762, 0.7919], ["Ge", 0.8193, 0.4828, 0.6677], ["O", 0.3765, 0.182, 0.6359], ["O", 0.8281, 0.6527, 0.9628], ["Ge", 0.6922, 0.1833, 0.7826], ["O", 0.8745, 0.055, 0.8995], ["O", 0.3226, 0.6562, 0.6391], ["Ge", 0.3436, 0.274, 0.7182], ["Mg", 0.4161, 0.5989, 0.7296], ["O", 0.8123, 0.1411, 0.9649], ["O", 0.5121, 0.5211, 0.9667], ["O", 0.5379, 0.3112, 0.7318], ["O", 0.9811, 0.2909, 0.8661], ["O", 0.384, 0.5296, 0.6877], ["O", 0.1097, 0.8224, 0.8478], ["O", 0.1721, 0.3389, 0.967], ["Ge", 0.0516, 0.1819, 0.8889], ["O", 0.4268, 0.7844, 0.7384], ["O", 0.099, 0.3268, 0.9168], ["O", 0.9947, 0.0104, 0.7859], ["O", 0.1502, 0.8327, 0.6391], ["Mg", 0.3391, 0.0116, 0.6645], ["O", 0.7757, 0.5102, 0.9042], ["Ge", 0.4571, 0.9023, 0.9006], ["O", 0.0917, 0.5808, 0.9111], ["Mg", 0.2349, 0.7033, 0.7606], ["Mg", 0.174, 0.0172, 0.8419], ["O", 0.661, 0.6877, 0.917], ["O", 0.4893, 0.4881, 0.6365], ["O", 0.2512, 0.0376, 0.8009], ["Mg", 0.3788, 0.9776, 0.7831], ["O", 0.318, 0.189, 0.9618], ["O", 0.3802, 0.4097, 0.7427], ["O", 0.4623, 0.7415, 0.9084], ["Ge", 0.7984, 0.8074, 0.7215], ["O", 0.2162, 0.1066, 0.74], ["Mg", 0.0009, 0.0736, 0.6774], ["O", 0.2943, 0.4666, 0.8556], ["O", 0.6643, 0.3463, 0.6369], ["O", 0.1674, 0.3275, 0.6403], ["O", 0.3743, 0.1451, 0.8544], ["O", 0.2849, 0.868, 0.9089], ["O", 0.7917, 0.2663, 0.745], ["O", 0.3822, 0.4714, 0.9212], ["O", 0.5715, 0.8562, 0.6847], ["O", 0.5431, 0.094, 0.8114], ["O", 0.5319, 0.0736, 0.6995], ["Ge", 0.5153, 0.1159, 0.8479], ["O", 0.169, 0.839, 0.9641], ["Ge", 0.122, 0.4324, 0.8461], ["Mg", 0.8277, 0.9821, 0.9404], ["O", 0.6601, 0.492, 0.6782], ["Ge", 0.1324, 0.7141, 0.8223], ["Ge", 0.1273, 0.9096, 0.7249], ["O", 0.2492, 0.2923, 0.7929], ["Ge", 0.2094, 0.4054, 0.6763], ["O", 0.2352, 0.8732, 0.7463], ["Ge", 0.507, 0.6528, 0.9426], ["Ge", 0.6922, 0.0095, 0.6603], ["Ge", 0.6911, 0.4454, 0.8702], ["Ge", 0.4501, 0.8834, 0.7072], ["O", 0.1802, 0.1529, 0.9138], ["O", 0.7814, 0.3404, 0.6932], ["O", 0.8224, 0.2946, 0.9206], ["Mg", 0.0862, 0.7233, 0.8857], ["O", 0.8421, 0.6769, 0.6365], ["O", 0.1312, 0.9581, 0.6875], ["O", 0.169, 0.2483, 0.6977], ["O", 0.0034, 0.9794, 0.6391], ["O", 0.0809, 0.4052, 0.8084], ["O", 0.9806, 0.8002, 0.9119], ["Mg", 0.134, 0.967, 0.9373], ["Ge", 0.2614, 0.3034, 0.9389], ["Ge", 0.812, 0.6657, 0.9248], ["O", 0.5347, 0.4536, 0.8654], ["O", 0.354, 0.6674, 0.9633], ["Ge", 0.1807, 0.1157, 0.7792], ["O", 0.8547, 0.8482, 0.6844], ["O", 0.2925, 0.8288, 0.6874], ["Ge", 0.6339, 0.2227, 0.7236], ["O", 0.6669, 0.3144, 0.9639], ["O", 0.6848, 0.5377, 0.7883], ["O", 0.5435, 0.0985, 0.7576], ["O", 0.8219, 0.5508, 0.8442], ["O", 0.0932, 0.4621, 0.6888], ["Ge", 0.813, 0.5173, 0.8057], ["Mg", 0.5935, 0.4903, 0.752], ["Ge", 0.0037, 0.4162, 0.9283], ["O", 0.9907, 0.9926, 0.9632], ["O", 0.5152, 0.0207, 0.9648], ["O", 0.9674, 0.656, 0.682], ["Ge", 0.6743, 0.1688, 0.9469]]}, "definitions": "The barrier for holes is the channel's valence edge less the insulator's, and that for electrons is the insulator's conduction edge less the channel's. By our own rule, the glass's valence edge passes over one filled level for every 20 anions, which in oxides usually puts it 0.2 to 0.7 eV under the highest, and with nitrogen can put it further. Its conduction edge passes over up to as many empty levels that are spread over fewer than ten atoms.", "run_times": ["r²SCAN and HSE06 on the channel's crystal (8 atoms): 8 s on 16 vCPUs (Intel Xeon).", "melt, quench and vibrations of the glass with PET-MAD, 6 runs (117 atoms): 1,031 to 1,097 s each on 4 vCPUs (Intel Xeon).", "r²SCAN relaxation of the glass in the DFT code, 6 runs (117 atoms): 153 to 381 s each on 16 vCPUs (AMD EPYC, Intel Xeon).", "levels of the glass in the DFT code, once with HSE06 and twice with dielectric-dependent PBE0, 6 runs (117 atoms): 289 to 491 s each on 16 vCPUs (AMD EPYC).", "melt and quench of the insulator on the channel with PET-MAD, 10 runs (292 atoms): 1,388 to 2,058 s each on 16 vCPUs (AMD EPYC).", "r²SCAN relaxation of the stack in the DFT code, 10 runs (388 atoms): 175 to 1,020 s each on 16 vCPUs (AMD EPYC, Intel Xeon)."]}